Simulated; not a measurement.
{"formula": "In2O3", "space_group": "Ia-3", "property": "relaxed structure and ground state", "method": {"name": "LAK", "program": "VASP 6.6.1", "in_general": "The crystal is relaxed with density functional theory in VASP, a plane-wave PAW code, using LAK, a meta-GGA functional, with spin. DFT starts from a learned potential's guess (PET-MAD or PET-OMat) where that lies near the starting structure, and from the starting structure too where the guess goes far. A few collinear magnetic orders are tried wherever a moment survives, and the relaxation keeps the starting symmetry unless such an order lowers it. All this is at 0 K, for perfectly ordered crystals, without zero-point energy, spin–orbit coupling, a Hubbard U or long-range dispersion forces. VASP gives the energies, forces and stresses, and our own optimiser moves the atoms and the cell, with the stress corrected for the finite cutoff."}, "structure": {"cell": {"a": 10.249}, "sites": [["In", "8a", 0, 0, 0], ["In", "24d", 0.2825, 0, 0.25], ["O", "48e", 0.096, 0.1399, 0.6319]], "relaxed_in": "LAK", "starting_structure": "a measured one from the Crystallography Open Database", "before_relaxation": {"space_group": "Ia-3", "cell": {"a": 10.117}, "sites": [["In", "8a", 0, 0, 0], ["In", "24d", 0.2837, 0, 0.25], ["O", "48e", 0.0942, 0.1412, 0.6296]]}}, "values": {"volume_Å3_per_atom": 13.46, "density_g_per_cm3": 6.85, "formation_energy_eV_per_atom": -1.974, "band_gap_eV": 1.73, "least_direct_gap_eV": 1.73, "magnetic_order": "none"}, "measured": ["Measured at an unlisted temperature: a = 10.117 Å (Marezio, Acta Crystallographica, 1966; COD 2310009). The relaxed volume is 4.0% larger. In the measured cell, the relaxed fractional coordinates put every atom within 0.04 Å of its measured place."], "notes_on_the_results": {"notes": ["Relaxed In₂O₃: space group Ia-3, 40 atoms in the primitive cell, 13.46 Å³ per atom, 6.85 g/cm³", "Neighbours: In1 has 6 O at 2.20 Å [InO₆ octahedron, angles 80 to 100°]. In2 has 6 O (2 at 2.15, 2 at 2.23 and 2 at 2.25 Å). O has 4 In at 2.15 to 2.25 Å. The shortest In–In distance is 3.40 Å.", "Formation energy: −1.974 eV per atom, from tetragonal In (space group I4/mmm) and O₂ molecules.", "Magnetism: no moments survive from a start with parallel spins.", "Band gap (LAK): 1.73 eV, direct, at Γ. The valence bands are as high at a point near k = (0.21, 0.01, 0), to within 0.01 eV. Here k is in the reciprocal axes of the conventional cell."]}, "run_times": {"this_calculation": ["The learned potential PET-MAD, first guess at the structure, which DFT may not use (40 atoms): 16 s on 4 vCPUs (Intel Xeon).", "VASP, LAK single point, 2 runs (40 atoms): 20 min (3×3×3 k-mesh, spin-polarised, light settings) and 40 min (32 k-points) on 4 vCPUs (AMD EPYC).", "The learned potential PET-OMat, finite-difference Hessian to precondition DFT's relaxation (40 atoms): 17 s on 4 vCPUs (Intel Xeon).", "VASP, LAK relaxation (40 atoms, 3×3×3 k-mesh, 3 steps): 11 min on 16 vCPUs (AMD EPYC).", "VASP, LAK single point with band energies (40 atoms, 3×3×3 k-mesh, bands at 79 k-points): 56 min on 16 vCPUs (Intel Xeon).", "Together these used 22 vCPU-hours."]}}